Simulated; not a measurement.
{"formula": "CaZn2As2", "space_group": "P-3m1", "property": "point defect", "of": {"defect": "Al on Zn's site"}, "method": {"name": "HSE06 supercell at one k-point, with the atoms held where r²SCAN left them after a search in PBEsol, and corrected for its size", "program": "VASP 6.6.1, with our DFT code for the band gap and the permittivities, and pydefect 0.10.1 for the correction", "known_error": "Twenty donors' levels were 0.13 eV from measured ones on average, but the eight deeper than 0.1 eV were 0.3 off and the worst 1.2."}, "notes": ["Charges from +1 to −1 were calculated, in a supercell of 50 atoms whose images lie 10.0 Å apart. There, at one mean-value k-point, away from Γ, VASP relaxed ten defect structures with PBEsol, and then, with r²SCAN, the best at each charge that the defect held. A relaxation stops, often at its first step in the second functional, once it is predicted to gain under 4 meV more in the first or 8 meV in the second, and that gain is counted. One that runs out of steps may have up to 50 meV left. The size correction (after Kumagai and Oba) uses a static permittivity of 18 to 21 by axis.", "Only the nearest neighbours are listed, so longer bonds may be left out.", "A shallow level's depth isn't the hybrid's own, since the model takes its mass and permittivity from the study in r²SCAN."], "caution": "Some of these results are doubtful; see the notes after them.", "values": {"host_band_gap_eV": 1.28, "stable_charges": [1, 0], "transition_levels": [{"charges": "+1/0", "above_valence_band_eV": 1.28, "below_conduction_band_eV": 0.0, "kind": "shallow donor"}]}, "structure": {"cell": {"a": 4.146, "c": 6.99}, "sites": [["Ca", "1a", 0, 0, 0], ["Zn", "2d", "1/3", "2/3", 0.3691], ["As", "2d", "1/3", "2/3", 0.7404]], "relaxed_in": "r²SCAN", "starting_structure": "a measured one from the Crystallography Open Database"}, "ground_state": {"method": "r²SCAN", "program": "our DFT code", "energy_above_hull_meV_per_atom": 0, "magnetic_order": "none"}, "notes_on_the_results": {"notes": ["VASP then ran HSE06 on two of the defect's structures and on the perfect cell, with the atoms held. Those are the states that were stable in r²SCAN or might become so, and the hybrid hasn't tested any other charge. The valence-band top is the perfect cell's highest level, moved by r²SCAN's step from its k-point to the true top, and the gap of 1.3 eV is HSE06's by our DFT code.", "As the Fermi level rises through the gap, the defect's charge goes from +1 to 0. (+1/0) is shallow: no deeper state of its electron was found, and a hydrogen-like model with a calculated band mass of 0.2 free-electron masses binds it by under 0.01 eV. No negative state was found to be stable in the gap.", "Counting from the valence-band top, the study from r²SCAN's energies, in the same gap, has (+1/0) shallow, under 0.01 eV from the conduction-band bottom by a hydrogen-like model.", "At a charge of +1, it has 4 As at 2.49 Å and 3 Zn at 3.02 to 3.09 Å, where Zn had 4 As at 2.51 to 2.60 Å and 3 Zn at 3.01 Å.", "In HSE06 some of the charge is in a band at a charge of 0, so that state is left out.", "At a charge of −1 the extra electrons spread widely from each of the search's usual starting structures that settled in PBEsol, whose conduction band lies too low. So four distorted starting structures were relaxed again at a k-point where that band lies 0.42 eV higher. None gave a settled structure with those electrons localised in the gap. A DX centre isn't ruled out.", "These further numbers aren't settled. A state at a charge of 0 isn't counted, since some of the charge is in a band. If it is counted, then by HSE06's own states, at +1 and 0, (+1/0) lies 0.01 eV below the conduction-band bottom. The energy of so spread an electron depends on the cell. At its one k-point, the perfect crystal's lowest empty level lies 0.30 eV above the conduction-band bottom, and the electron gains up to 0.13 eV by exchange with itself.", "The remaining notes are on the crystal's structure and ground state.", "At its size, the gap in r²SCAN is typically 20 to 40% too narrow, by our tests, and can be under half the real one."]}, "run_times": {"this_property": ["Our DFT code, r²SCAN single point (5 atoms, 144 k-points): 6 s on 4 vCPUs (AMD EPYC).", "Our DFT code, HSE06 single point with band energies (5 atoms, 196 k-points, bands at 1 k-point): 22 s on 16 vCPUs (AMD EPYC).", "Our DFT code, r²SCAN single point with band energies (5 atoms, 240 k-points, bands at 4 k-points): 5 s on 4 vCPUs (AMD EPYC).", "Our DFT code, r²SCAN DFPT Γ-point phonons, permittivity and Born charges with their ground state (5 atoms, 243 k-points, 1,125-point k-mesh for the density and further k-points of its own for the field's response): 39 s on 16 vCPUs (AMD EPYC).", "pydefect, finite-size charge corrections, 10 runs: 2 to 4 s each on 4 vCPUs (AMD EPYC), summing to 23 s.", "Its runs, timed or not, include those on the perfect crystal, and the semilocal search for the defect's structures."]}}